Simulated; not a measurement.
{"material": "amorphous Si₆₂Ca₃₈ oxynitride with 43% N", "family": "silicate glasses and oxynitrides", "design": {"base": "Si", "second": "Ca", "second_percent": 38, "third": null, "third_percent": 0, "fourth": null, "fourth_percent": 0, "nitrogen": 43}, "nominal_atomic_percent": {"Ca": 16.29, "N": 24.57, "O": 32.57, "Si": 26.57}, "method": "One cell of this glass, which learned potentials quenched from the melt and DFT then relaxed. One cell's values scatter about the glass's. Springs kept the hot anions from pairing. So fast a quench leaves more disorder than a real glass has, and the composition may really crystallise or unmix. VASP then calculated the cells in r²SCAN+rVV10 at one k-point, without spin. A cell counts as relaxed if no force is over 0.15 eV/Å. A learned potential proposes how the ions follow a strain or a field, and directions in which it slides are pinned. That can leave one cell's modulus a fifth too high. The moduli are Voigt's averages, an upper bound. Neighbours are counted within 1.32 times the cation's usual distance to its three nearest anions, and their means are over the cations. The mean bond length averages each kind of bond's median. The formation energy is from the elements' crystals and molecules, whose runs had their own cutoff and k-meshes, with no correction. The electrons' responses are plain r²SCAN's. The spectrum is of independent electrons on a finer mesh, with the empty bands raised by HSE06's shift. Tauc's line is fitted where α is 30,000 to 200,000 per cm, and no gap is given where it ends well below the cells' lowest transitions. The index is at 633 nm, from ε∞ in a finite field, with that spectrum's dispersion.", "check_against_measurements": {"summary": "Against measurements on dense films and bulk glasses of oxides and oxynitrides, this method's mean error, and its root-mean-square error in a change, were: density 1% low and 5% (45 cases); Young's modulus 18% low and 21% (29 cases); index 1% high and 3% (34 cases); dielectric constant κ 3% low and 37% (76 cases); Tauc gap 13% low and 23% (31 cases, and 1 with no value). Over amorphous materials of all sorts, they were 1% high and 2% for 50 bond lengths, and 1% high and 13% for 53 coordination numbers. No formation energy or thermal conductivity was compared.", "properties": {"density": {"bar": "met", "least_change_taken_as_resolved": "12%"}, "Young's modulus": {"bar": "missed, with an error in a change of 21% (23% among films), against a bar of 11% and 64% for predicting no change", "least_change_taken_as_resolved": "26%"}, "refractive index": {"bar": "missed, with an error in a change of 4.1% among films, against a bar of 3.5% and 19% for predicting no change", "least_change_taken_as_resolved": "7%"}, "dielectric constant κ": {"bar": "missed, with an error in a change of 37% (45% among films), against a bar of 15% and 90% for predicting no change", "least_change_taken_as_resolved": "57%"}, "Tauc gap": {"bar": "missed, with an error in a change of 23%, against a bar of 9% and 39% for predicting no change", "least_change_taken_as_resolved": "26%"}, "mean bond length": {"bar": "missed, with an error in a change of 2.7% among films, against a bar of 2% and 22% for predicting no change", "least_change_taken_as_resolved": "4%"}, "mean coordination number": {"bar": "missed, with an error in a change of 13% (15% among films), against a bar of 10% and 69% for predicting no change", "least_change_taken_as_resolved": "17%"}}}, "atoms_in_the_cell": {"Ca": 16, "N": 24, "O": 32, "Si": 26}, "density_g_per_cm3": 2.822, "youngs_modulus_gpa": 100.466, "mean_coordination": 4.714, "mean_bond_length_angstrom": 2.042, "formation_energy_ev_per_atom": -2.277, "bulk_modulus_gpa": 73.06, "shear_modulus_gpa": 39.528, "failures": [], "structure_from_the_learned_potential": {"cubic_cell_side_angstrom": 10.949, "positions_angstrom": {"Ca": [[0.621, 9.087, 6.696], [2.534, 10.754, 1.231], [2.3, 0.004, 8.61], [5.871, 1.45, 1.634], [3.202, 7.385, 2.23], [8.753, 8.07, 3.156], [10.428, 0.052, 0.279], [3.362, 1.505, 4.447], [8.785, 7.353, 7.694], [8.786, 10.836, 8.214], [9.09, 1.657, 2.964], [8.223, 3.302, 7.795], [3.479, 6.391, 8.355], [1.025, 3.63, 2.705], [6.034, 5.572, 6.428], [4.696, 8.847, 10.193]], "N": [[6.244, 10.762, 9.803], [1.67, 2.171, 1.066], [0.783, 6.845, 10.464], [8.752, 9.613, 10.142], [5.789, 4.562, 3.762], [8.247, 10.179, 4.017], [3.756, 5.137, 1.777], [10.749, 3.039, 7.129], [5.596, 5.12, 10.454], [7.135, 9.078, 1.094], [5.324, 3.877, 8.138], [8.065, 0.953, 0.732], [9.68, 1.813, 9.572], [2.642, 4.542, 10.184], [6.914, 1.718, 3.771], [7.873, 5.926, 2.102], [7.748, 6.441, 4.774], [5.281, 2.403, 5.764], [0.865, 1.679, 4.633], [9.076, 3.341, 1.259], [4.558, 1.14, 7.841], [4.251, 9.138, 1.414], [0.339, 0.58, 7.455], [7.68, 3.829, 5.623]], "O": [[10.606, 5.522, 1.671], [4.304, 2.522, 2.69], [0.263, 4.023, 10.302], [1.223, 4.95, 5.633], [1.095, 9.669, 10.363], [2.331, 10.646, 3.56], [3.723, 5.83, 6.151], [3.684, 0.096, 10.205], [5.593, 7.189, 8.554], [10.865, 0.215, 2.434], [5.05, 2.298, 10.388], [3.651, 6.91, 10.65], [9.212, 9.33, 6.489], [3.057, 4.114, 4.13], [5.867, 7.5, 3.043], [7.409, 3.151, 9.956], [7.517, 5.513, 8.274], [10.919, 9.973, 4.722], [7.29, 1.273, 7.396], [1.543, 2.117, 9.233], [9.649, 7.859, 1.003], [0.872, 5.437, 8.147], [5.965, 10.736, 5.611], [2.253, 8.44, 8.411], [9.555, 4.433, 3.717], [9.442, 0.998, 5.622], [7.723, 7.051, 10.189], [5.796, 10.354, 3.058], [9.776, 5.463, 6.319], [2.971, 3.314, 6.673], [10.664, 8.198, 8.454], [1.026, 7.718, 2.183]], "Si": [[6.551, 6.187, 9.417], [10.942, 1.601, 6.079], [4.448, 2.825, 7.23], [9.343, 10.336, 5.224], [6.492, 3.102, 4.667], [8.324, 8.271, 0.116], [0.962, 8.301, 9.49], [8.621, 2.396, 10.882], [4.971, 0.835, 9.56], [6.764, 6.058, 3.346], [3.945, 5.386, 0.134], [9.105, 4.809, 2.046], [0.186, 4.68, 6.849], [4.312, 4.113, 2.945], [1.102, 5.302, 9.811], [7.48, 10.504, 10.898], [1.665, 3.048, 10.65], [5.83, 3.598, 9.722], [0.116, 6.999, 1.117], [8.684, 5.03, 5.034], [6.796, 0.061, 4.169], [2.819, 4.623, 5.657], [5.913, 1.018, 6.671], [0.811, 0.165, 3.762], [5.712, 8.959, 2.123], [0.05, 1.955, 8.538]]}}, "structure_relaxed_by_dft": {"cubic_cell_side_angstrom": 10.931, "positions_angstrom": {"Ca": [[0.625, 9.038, 6.671], [2.512, 10.743, 1.232], [2.286, 10.925, 8.6], [5.819, 1.373, 1.626], [3.204, 7.375, 2.182], [8.724, 8.049, 3.15], [10.406, 0.061, 0.281], [3.349, 1.536, 4.423], [8.763, 7.369, 7.73], [8.78, 10.831, 8.2], [9.06, 1.643, 2.959], [8.213, 3.294, 7.782], [3.486, 6.384, 8.348], [1.005, 3.613, 2.694], [6.039, 5.576, 6.418], [4.682, 8.846, 10.159]], "N": [[6.234, 10.753, 9.786], [1.678, 2.167, 1.069], [0.782, 6.837, 10.454], [8.737, 9.587, 10.114], [5.775, 4.547, 3.757], [8.237, 10.159, 4.002], [3.732, 5.119, 1.77], [10.726, 3.048, 7.117], [5.59, 5.115, 10.443], [7.134, 9.061, 1.097], [5.309, 3.875, 8.125], [8.046, 0.95, 0.734], [9.662, 1.807, 9.554], [2.644, 4.539, 10.147], [6.888, 1.703, 3.762], [7.863, 5.91, 2.08], [7.721, 6.423, 4.749], [5.266, 2.397, 5.755], [0.854, 1.689, 4.616], [9.089, 3.317, 1.274], [4.548, 1.138, 7.832], [4.251, 9.156, 1.391], [0.327, 0.584, 7.44], [7.674, 3.815, 5.614]], "O": [[10.604, 5.518, 1.674], [4.312, 2.509, 2.671], [0.259, 4.016, 10.29], [1.213, 4.944, 5.609], [1.09, 9.658, 10.362], [2.339, 10.646, 3.565], [3.727, 5.8, 6.146], [3.669, 0.106, 10.193], [5.597, 7.187, 8.558], [10.854, 0.207, 2.423], [5.043, 2.299, 10.37], [3.642, 6.908, 10.653], [9.197, 9.318, 6.484], [3.051, 4.084, 4.121], [5.848, 7.47, 3.014], [7.409, 3.16, 9.946], [7.509, 5.497, 8.26], [10.906, 9.962, 4.719], [7.28, 1.28, 7.389], [1.551, 2.113, 9.218], [9.649, 7.86, 1.018], [0.856, 5.441, 8.131], [5.966, 10.705, 5.616], [2.262, 8.424, 8.412], [9.549, 4.436, 3.711], [9.417, 1.001, 5.605], [7.748, 7.023, 10.17], [5.787, 10.315, 3.062], [9.749, 5.474, 6.31], [2.95, 3.3, 6.664], [10.654, 8.202, 8.442], [1.037, 7.726, 2.197]], "Si": [[6.553, 6.173, 9.417], [10.916, 1.607, 6.066], [4.433, 2.819, 7.222], [9.327, 10.319, 5.214], [6.482, 3.094, 4.657], [8.321, 8.254, 0.124], [0.966, 8.291, 9.484], [8.609, 2.392, 10.869], [4.957, 0.838, 9.543], [6.747, 6.03, 3.324], [3.935, 5.373, 0.133], [9.101, 4.797, 2.039], [0.174, 4.685, 6.833], [4.303, 4.102, 2.933], [1.099, 5.296, 9.796], [7.472, 10.482, 10.874], [1.673, 3.048, 10.633], [5.827, 3.597, 9.705], [0.13, 6.997, 1.128], [8.668, 5.027, 5.026], [6.782, 0.049, 4.168], [2.806, 4.605, 5.643], [5.902, 1.017, 6.663], [0.81, 0.171, 3.758], [5.703, 8.935, 2.11], [0.053, 1.961, 8.523]]}}, "run_times": ["melt and quench on the learned potential PET-MAD-S 1.6 (with VASP's single points, to correct its pressure), 6 runs (98 atoms): 6,535 to 7,642 s each on 4 vCPUs (AMD EPYC).", "r²SCAN+rVV10 relaxation in VASP, 6 runs (98 atoms): 278 to 332 s each on 16 vCPUs (AMD EPYC).", "r²SCAN response to a field in VASP, 4 runs (98 atoms): 1,429 to 2,884 s each on 16 vCPUs (AMD EPYC).", "r²SCAN+rVV10 force constants in VASP, 4 runs (98 atoms): 440 to 796 s each on 16 vCPUs (AMD EPYC, Intel Xeon).", "r²SCAN+rVV10 elastic constants in VASP, 6 runs (98 atoms): 662 to 1,001 s each on 16 vCPUs (AMD EPYC, Intel Xeon).", "HSE06 levels in VASP, 4 runs (98 atoms): 152 to 191 s each on 16 vCPUs (AMD EPYC, Intel Xeon).", "r²SCAN optical spectrum in VASP, 4 runs (98 atoms): 505 to 841 s each on 16 vCPUs (AMD EPYC)."]}